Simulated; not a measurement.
{"formula": "Sc2RuAl4Ge2", "space_group": "I4/mmm", "property": "relaxed structure and formation energy", "method": {"name": "r²SCAN", "program": "dft", "known_error": "On alloys and other crystals with few anions or none in our tests, it missed measured formation enthalpies by 0.05 eV per atom and volumes by 1.5% on average. Its competing phases and elements may have used any of our builds. Put on one zero, their energies agreed within 0.13 meV per atom in nine of ten, but about one magnetic run in fifty ended in another state."}, "notes": ["A learned potential took the relaxation's first steps, and DFT finished it. No distortion of lower symmetry was looked for, except any that an order of spins or orbitals brings, so the crystal may be unstable against one.", "The hull is built from a list of measured and predicted phases of these elements, in the same method. Most of those were relaxed by a learned potential and then loosely by DFT, which in a few left the potential's cell as it was.", "In our tests the cohesive energies of 22 transition metals missed by 0.4 eV per atom on average, and a compound carries its elements' errors in proportion.", "The states at the Fermi level are averaged over about 0.1 eV.", "The formation energy is relative to hcp Sc (ferromagnetic in r²SCAN, unlike the real metal; the moments lower that metal by about 40 meV per Sc atom), hcp Ru, fcc Al and diamond Ge.", "Our list of phases has no other structure of this formula, so none was compared."], "structure": {"cell": {"a": 4.09, "c": 19.064}, "sites": [["Sc", "4e", 0, 0, 0.184], ["Ru", "2a", 0, 0, 0], ["Al", "8g", 0, 0.5, 0.0714], ["Ge", "4e", 0, 0, 0.3289]], "relaxed_in": "r²SCAN", "before_relaxation": {"source": "a guess, made by putting other elements into a structure that a learned potential had relaxed, and scaling its cell", "space_group": "I4/mmm", "cell": {"a": 4.083, "c": 19.244}, "sites": [["Sc", "4e", 0, 0, 0.1857], ["Ru", "2a", 0, 0, 0], ["Al", "8g", 0, 0.5, 0.0693], ["Ge", "4e", 0, 0, 0.3334]]}}, "values": {"formation_energy_eV_per_atom": -0.665, "energy_above_hull_meV_per_atom": 18, "cohesive_energy_eV_per_atom": 4.72, "band_gap_eV": 0.0, "states_at_fermi_level_per_eV_per_atom": 0.41, "unenhanced_sommerfeld_coefficient_mJ_per_K2_per_mol_of_atoms": 0.97, "density_g_per_cm3": 4.63, "volume_Å3_per_atom": 17.71, "magnetic_order": "none", "dimensions_of_bonding": 3, "is_polar": false, "nearest_neighbours_Å": {"Ru–Al": 2.46, "Sc–Ge": 2.76}, "neighbours": {"Sc": "5 Ge (1 at 2.76 and 4 at 2.90 Å) and 4 Al at 2.96 Å", "Ru": "8 Al at 2.46 Å [cube]", "Al": "2 Ru at 2.46 Å (113° apart), 5 Al (1 at 2.72 and 4 at 2.89 Å), 2 Ge at 2.79 Å and 2 Sc at 2.96 Å", "Ge": "5 Sc (1 at 2.76 and 4 at 2.90 Å) and 4 Al at 2.79 Å"}, "shortest_distances_of_other_pairs_Å": {"Sc–Ru": 3.51, "Sc–Sc": 3.83}, "lowest_mixture_of_other_formulas": [{"formula": "ScAlGe", "space_group": "Cmcm", "share_of_atoms": 0.667, "formation_energy_eV_per_atom": -0.639, "structure_is_from": "the Materials Project"}, {"formula": "RuAl2", "space_group": "Fddd", "share_of_atoms": 0.333, "formation_energy_eV_per_atom": -0.769, "structure_is_from": "the Materials Project"}], "energy_above_that_mixture_meV_per_atom": 18}, "notes_on_the_results": {"notes": ["No lower state came from starting with parallel or opposed spins."]}, "run_times": {"relaxation_and_ground_state": ["The learned potential PET-MAD, first guess at the structure, which DFT may not use (9 atoms): 11 s on 4 vCPUs (AMD EPYC).", "r²SCAN single point, 10 runs: from 6 s (9 atoms, 243 k-points, light settings) to 23 s (18 atoms, 100 k-points, spin-polarised, light settings) on 4 vCPUs (AMD EPYC), summing to 2.1 min.", "r²SCAN single point, 2 runs (18 atoms, 100 k-points, spin-polarised, light settings): 9 to 12 s each on 16 vCPUs (AMD EPYC).", "r²SCAN relaxation (9 atoms, 243 k-points, 4 steps): 16 s on 4 vCPUs (AMD EPYC).", "r²SCAN single point with band energies (9 atoms, 288 k-points, bands at 157 k-points): 8 s on 16 vCPUs (AMD EPYC).", "Together these used 18 vCPU-minutes."]}}